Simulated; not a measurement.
{"formula": "FePd8Au2", "space_group": "C2/m", "property": "magnetic moments under pressure", "method": {"name": "r²SCAN, from cells of slightly less and more volume with the shape and atoms relaxed, at 0 K", "program": "dft", "known_error": "In our tests of r²SCAN on three strongly magnetic metals, the net moment's fall with pressure was within 12% of the measured one in two of them, but three times too small in YFe₂, and in 29 crystals whose d ln m/d ln V was 1 or more, another meta-GGA found no magnetic order in half, and typically differed by a factor of two in the rest."}, "notes": ["The values leave out spin–orbit coupling.", "The remaining notes are on the crystal's structure and ground state.", "r²SCAN puts the magnetic metals Cr, Fe and Co too low in energy beside many of their compounds, so one that has been made can seem unstable, most of all where that element is among its competing phases.", "r²SCAN can give a metal moments that are too large, or that the real one lacks, and can choose the wrong order."], "values": {"log_moment_slope_with_log_volume": 0.15, "hydrostatic_bulk_modulus_GPa": 177}, "structure": {"cell": {"a": 14.146, "b": 3.944, "c": 6.223, "beta": 105.5}, "sites": [["Fe", "2a", 0, 0, 0], ["Pd", "4i", 0.0872, 0, 0.4409], ["Pd", "4i", 0.1768, 0, 0.9087], ["Pd", "4i", 0.3689, 0, 0.8295], ["Pd", "4i", 0.4568, 0, 0.27], ["Au", "4i", 0.2747, 0, 0.3612]], "relaxed_in": "r²SCAN", "starting_structure": "a calculated one from the Alexandria database"}, "ground_state": {"method": "r²SCAN", "program": "dft", "energy_above_hull_meV_per_atom": 6, "magnetic_order": "ferromagnetic"}, "notes_on_the_results": {"notes": ["With 2% less and more volume (steps of 0.02 in ln V), and the shape and atoms relaxed, in the same magnetic order, the pressure changes by +3.75 and −3.35 GPa, which is a bulk modulus of 177 GPa. Each 1% of volume changes a by 0.33%, b by 0.34% and c by 0.33%, and the angles too.", "The integral of the spin density's size, which is 0.58 μB per atom, changes by −0.32% when squeezed and by +0.29% when stretched, so d ln m/d ln V is 0.15. The net moment changes by −0.014 and +0.012 μB per formula unit."]}, "run_times": {"this_property": ["r²SCAN relaxation in a fixed cell, 9 runs (11 atoms, 600 k-points, spin-polarised): from 31 s (2 steps) to 3.0 min (3 steps) on 16 vCPUs, summing to 11 min."]}}